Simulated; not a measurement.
{"formula": "CrCo3Ni", "space_group": "P-1", "property": "plasma frequency and Fermi velocity", "method": {"name": "r²SCAN", "program": "The DFT code and BoltzTraP2 26.3.1", "known_error": "In our tests on 28 metals, its plasma frequencies missed the measured ones by 13% in the median and were mostly too high, most of all in the magnets Fe and FeSn, at 1.7 and 2.6 times the measured."}, "notes": ["BoltzTraP2 interpolated the bands from 2642 irreducible k-points. The sums over the Fermi surface are at 300 K, without spin–orbit coupling. The plasma frequency is Drude's, unscreened. All electrons are taken to have one mean free path λ, which isn't calculated. Correlations that make electrons heavier are left out.", "These are the figures of the magnetic order that is given, and can change much with that order.", "The remaining notes are on the crystal's structure and ground state.", "r²SCAN puts the magnetic metals Cr, Fe and Co too low in energy beside many of their compounds, so one that has been made can seem unstable, most of all where that element is among its competing phases.", "r²SCAN can give a metal moments that are too large, or that the real one lacks, and can choose the wrong order."], "values": {"plasma_frequency_eV": 3.63, "rms_fermi_velocity_1e5_m_per_s": 2.56, "resistivity_times_mean_free_path_1e-16_ohm_m2": 11.0, "lowest_plasma_frequency_eV": 3.17, "highest_plasma_frequency_eV": 3.98, "resistivity_times_mean_free_path_along_best_axis_1e-16_ohm_m2": 8.61, "resistivity_times_mean_free_path_along_worst_axis_1e-16_ohm_m2": 14.4, "spin_polarisation_of_current_percent": 16}, "structure": {"cell": {"a": 4.333, "b": 4.742, "c": 6.491, "alpha": 109.45, "beta": 89.96, "gamma": 117.03}, "sites": [["Cr", "2i", 0.141, 0.1045, 0.3428], ["Co", "2i", 0.0722, 0.3113, 0.054], ["Co", "2i", 0.2689, 0.7014, 0.4522], ["Co", "2i", 0.3283, 0.5007, 0.7554], ["Ni", "2i", 0.4629, 0.1007, 0.8535]], "relaxed_in": "r²SCAN", "starting_structure": "a calculated one from the Alexandria database"}, "ground_state": {"method": "r²SCAN", "program": "dft", "energy_above_hull_meV_per_atom": 168, "magnetic_order": "ferrimagnetic"}, "notes_on_the_results": {"notes": ["The plasma frequency is 3.98 eV at 2° from the normal to the ac plane, 3.69 at 15° from c and 3.17 at 15° from a, with a root mean square of 3.63.", "The resistivity times λ is 8.61 × 10⁻¹⁶ Ω m² at 20° from the normal to the ac plane, 11.5 at 15° from the normal to the ab plane and 14.4 at 15° from a, with a harmonic mean of 11.0.", "The mean plasma frequency is 2.77 eV for the majority spin and 2.34 eV for the minority spin, which add in squares. In these sums the two spins have 0.19 and 0.65 states per eV and atom, with root-mean-square velocities of 4.09 and 1.89 × 10⁵ m/s. With one relaxation time, the current's spin polarisation is 16%, in favour of the majority spin."]}, "run_times": {"this_property": ["r²SCAN single point with band energies, 12 runs (10 atoms, 880 k-points, spin-polarised): from 69 s (bands at 326 k-points) to 2.8 min (bands at 440 k-points) on 16 vCPUs (Intel Xeon), summing to 21 min.", "BoltzTraP2, band interpolation and Boltzmann transport, 3 runs (10 atoms): from 8 s (17 bands, 364 irreducible k-points) to 31 s (17 bands, 2,642 irreducible k-points) on 4 vCPUs (AMD EPYC), summing to 49 s.", "Together these used 5.6 vCPU-hours."]}}